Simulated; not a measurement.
{"formula": "BaSn2S5", "space_group": "Pccn", "property": "the gap and the moments in a hybrid functional", "method": {"name": "a hybrid functional, starting from the crystal as relaxed in r²SCAN+rVV10", "program": "dft", "settings": {"hybrid": "r2SCAN0"}, "run_in": "r²SCAN0", "as_run": ["The DFT code calculated the crystal as relaxed in r²SCAN+rVV10, with no atom moved, in r²SCAN0, which has 25% exact exchange at every range, with the rest of exchange and correlation from r²SCAN."], "in_general": "Bands and any moments are made self-consistent in the hybrid from the ground state's magnetic order, with atoms held and without spin–orbit coupling. The less a crystal screens, the more exact exchange it needs. In our tests against 125 nonmagnetic solids' measured gaps, HSE06 was mostly nearer where PBE0 gave under 5 eV, which averaged 0.5 too wide. PBE0 was nearer above. Beyond 6.5 eV both fell short. The DFT code gives the levels and the moments, and our own scripts find the band edges among them."}, "notes": ["The DFT code calculated the crystal as relaxed in r²SCAN+rVV10, with no atom moved, in r²SCAN0, which has 25% exact exchange at every range, with the rest of exchange and correlation from r²SCAN."], "structure": {"cell": {"a": 6.673, "b": 10.693, "c": 11.352}, "sites": [["Ba", "4c", 0.25, 0.25, 0.1979], ["Sn", "8e", 0.2463, 0.5597, 0.4716], ["S", "4d", 0.25, 0.75, 0.3438], ["S", "8e", 0.0499, 0.5287, 0.6505], ["S", "8e", 0.0708, 0.1357, 0.4364]], "relaxed_in": "r²SCAN+rVV10", "starting_structure": "a measured one from the Crystallography Open Database"}, "values": {"band_gap_by_r²SCAN0_in_eV": 3.42}, "notes_on_the_results": {"notes": ["Band gap (r²SCAN0): 3.42 eV, indirect, from a point near k = (0, 0, 0.39) to Γ. At their nearest, the two edges' k-points lie 0.22 Å⁻¹ apart. The least direct gap is 3.48 eV, at Γ. r²SCAN+rVV10's own gap is 1.97 eV, and its least direct gap is 2.04 eV. Here k is in the reciprocal axes of the conventional cell."]}, "run_times": {"this_calculation": ["r²SCAN0 single point with band energies (32 atoms, 12 k-points, bands at 8 k-points): 4.7 min on 32 vCPUs (Intel Xeon)."]}}